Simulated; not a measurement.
{"formula": "K4CuV5O15Cl", "space_group": "P4", "property": "magnetic ordering temperature, exchange couplings and magnons", "method": {"name": "r²SCAN+U (U = 3 eV on Cu and 1 eV on V) fit to collinear orders' energies, with a classical Monte Carlo", "program": "The DFT code and UppASD 6.0.2", "known_error": "Our tests had too few crystals with such spins to give its error."}, "notes": ["These values belong to the calculated collinear order, which may well not be the real one, and another order would have others.", "The couplings are from the energies of collinear orders, with the relaxed crystal held. 10 runs were made, in cells of up to 52 atoms. The k-meshes have 12 to 27 points.", "Without a U, this fit gave KCuF₃ five times its measured temperature, so with spins on Cu its temperatures may be far too high.", "The model leaves out anisotropy, which can hold a collinear order against a small gain.", "The Curie–Weiss temperature is much rougher than an ordering temperature, and can have the wrong sign where couplings compete.", "A coupling's neighbours are the number of such pairs that an atom of its first site has, on average.", "With the same couplings, quantum spins S would have mean-field and Curie–Weiss temperatures (S + 1)/S times as large as these classical ones.", "With a U the couplings and magnons may still be too strong. Classical spins order too low, which can hide that in the temperature.", "The remaining notes are on the crystal's structure and ground state.", "In our tests on ten oxides and oxychlorides of divalent Cu, the gap in r²SCAN with a U missed measured ones by 0.4 eV on average, and was from 1.0 too narrow to 0.4 too wide.", "r²SCAN+U can choose the wrong magnetic order, or give one to a crystal that really has none."], "caution": "Some of these results are doubtful; see the notes after them.", "structure": {"cell": {"a": 8.86, "c": 5.453}, "sites": [["K", "4d", 0.1533, 0.3148, 0], ["Cu", "1a", 0, 0, 0.4085], ["V", "1b", 0.5, 0.5, 0.4375], ["V", "4d", 0.1382, 0.6297, 0.4699], ["O", "1b", 0.5, 0.5, 0.7273], ["O", "2c", 0, 0.5, 0.3503], ["O", "4d", 0.0938, 0.8019, 0.3677], ["O", "4d", 0.1396, 0.6217, 0.7691], ["O", "4d", 0.314, 0.5821, 0.345], ["Cl", "1a", 0, 0, 0.8704]], "relaxed_in": "r²SCAN+U (U = 3 eV on Cu and 1 eV on V)", "starting_structure": "a measured one from the Crystallography Open Database"}, "values": {"curie_temperature_K": null, "mean_field_temperature_K": null, "curie_weiss_temperature_K": -0.34, "model_keeps_the_order": false, "magnon_bandwidth_meV": null, "mean_spins_with_what_they_induce_μB": {"Cu": 1.0}, "chief_couplings": [{"pair": "Cu–Cu", "distance_Å": 5.45, "neighbours": 2, "J_meV": -0.04}, {"pair": "Cu–Cu", "distance_Å": 8.86, "neighbours": 4, "J_meV": 0.0}]}, "ground_state": {"method": "r²SCAN+U", "program": "dft", "energy_above_hull_meV_per_atom": 0, "magnetic_order": "ferromagnetic", "kind_of_order_is_decided_in_this_method": false}, "notes_on_the_results": {"notes": ["They are fitted to E = −Σ J e·e over pairs of unit vectors, so a positive J favours parallel spins. There are 2 couplings, out to 8.9 Å, which take in those of longer bonds. The fit misses the energies by 0.00 meV per spin, where those energies span 0.09 meV per spin. One of the orders lies 0.09 meV per spin below the calculated order.", "All of one atom's couplings add up to: Cu −0.09 meV.", "Cooled in UppASD, the model ends in another collinear order, 0.09 meV per spin below this order. In that state the Cu–Cu pairs at 5.45 Å that are parallel in this order have a mean cosine of −1.00, and the Cu–Cu pairs at 8.86 Å that are parallel in this order have a mean cosine of −1.00.", "In a classical Monte Carlo (UppASD) the cooled state orders at 0.15 K, against 0.34 K in mean field. Since that state isn't the collinear order that was calculated, neither of its temperatures is given as a value.", "The remaining notes are on the crystal's structure and ground state.", "The magnetic order is undecided, since the lowest states are too close to rank with confidence.", "The gap depends on the order: in r²SCAN+U and on the same k-points, another state, with opposed spins and no net moment, has a gap that is 0.15 eV wider."]}, "run_times": {"this_property": ["r²SCAN+U single point, 10 runs (52 atoms, spin-polarised): from 30 s (3×3×3 k-mesh) to 55 s (18 k-points) on 16 vCPUs (AMD EPYC), summing to 6.5 min.", "UppASD, classical Heisenberg Monte Carlo temperature scan with the model's ground state (1 spin and 3 couplings per cell, supercells of some thousands of spins): 17 s on 16 vCPUs (Intel Xeon).", "Together these used 1.8 vCPU-hours."]}}